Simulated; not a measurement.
{"what": "Modifying a surface, as before an etch: added F, on bare Mo(110)", "coverage": "12 F atoms in the cell, which is 14.3 per nm², or 1 for each (1×1) cell of the unreconstructed face", "series": "The coverage changes, through 1, 3, 4, 6, 9, 12, 18 and 24 in the cell.", "method": "Plane-wave PAW DFT in our DFT code, with a smooth cutoff centred on 570 eV, a shifted 4×4 mesh, a dipole correction, and Gaussian smearing of 0.2 eV, extrapolated to zero. Slabs and gases were relaxed in r²SCAN+rVV10. RPBE and rev-vdW-DF2 are single points on the r²SCAN+rVV10 structures and lattice, and of those only rev-vdW-DF2 has dispersion. The cell keeps the untreated lattice, so a modified layer can be strained. Energies have no zero-point, thermal or spin–orbit terms, and none is a barrier. Each slab's energy had a search for lower electronic states, spin-polarised ones included. Each gas is the lowest of a few shapes, in each functional's own lowest spin, which needn't be the measured ground state.", "starting_surface": "Mo₆₀, over 83.9 Å². The slab was cut from the bulk crystal, with 5 atomic layers. The lowest 2 are held at the bulk's places.", "search": "Basin hopping with short anneals, on the learned potentials PET-MAD-XS and PET-MAD-S (1.6), which have no spin, tried 29,981 structures, with the added atoms on the surface, in its bonds and beneath it. The lowest structures at a lower coverage (repeated at other sites), at a neighbouring coverage (after a further search) and with other added elements were also tried here, first on a learned potential. The surface's own atoms could move, but none was added or lost. A structure didn't count if a molecule had come off, if two like added atoms had bonded, if one lay among the held atoms, or if it stood over 6 Å above the starting top. DFT calculated 16 of them and relaxed 3, with PET-MAD-S choosing the optimiser's steps. DFT ranked them without spin, apart from the few that had a search for lower states. The lowest in this cell needn't be the real surface's form, nor one that it can reach.", "known_errors": "This kind's check against measurements passed for structures, and missed for energies and levels. In r²SCAN+rVV10, 25 bond lengths of adatoms on metals, Si and Ge were off by a mean 1.3% (0.03 Å), and the commonest site was right in all 30 layers, though for I on Ni(100) the lowest structure was a rebuilt one, and not the measured overlayer. It overbound H, O, Cl and I on metals by a mean 12% of the bond to the free atom (0.41 eV in 14 cases, against a mark of 8%), and by 28% in the four with a halogen. On those 14, rev-vdW-DF2 erred by 12% and RPBE by 5%. They take the lowest calculated coverage, which can be below the measured one. In r²SCAN+rVV10, eight changes of a work function, ionisation energy or electron affinity were off by a mean 38% (0.51 eV, against a mark of 25%), and 11 of 12 measured signs were right. The largest error was 87% (2.6 eV), for O on diamond, where the search found a rebuilt layer that the real surface needn't have. Against nine measured enthalpies of reactions among main-group gases, the bare electronic energies were off by a mean 2% (0.16 eV) in r²SCAN+rVV10, 8% in RPBE, 5% in rev-vdW-DF2 and 2% in HSE06. Against four of tungsten's fluorides, which also lack spin–orbit coupling, r²SCAN+rVV10 overbound by a mean 7% (0.9 eV). Removal energies haven't been checked against measurements, and aren't etch rates. They can jump by several eV between coverages, with how well the hole heals. Of about 1,600 whose remaining atoms another calculation also reached, a fifth were over 10% lower with the rest in its lowest known form. RPBE's removal energies can be far below the others'. In one test each on Si, TiN and HfO₂, relaxing the slabs in RPBE at its own volume raised them by 1, 5 and 19% (up to 0.65 eV), which closed under a fifth of that difference. A second search, twice as hard and from another seed, ended over 0.05 eV a cell above or below the first in 3 of 78 plain overlayers, and in 33 of 76 rebuilt layers. Those 33 differed by a median 3% of the mean reaction energy (0.04 eV), and four by over 10%. On the same structures and one k-point, VASP differed from our DFT code by a mean 0.7% in both 173 reaction energies (0.01 eV) and 100 removal energies (0.03 eV). We relaxed two coverages of F on this face again in r²SCAN+rVV10, on a slab with two more free layers. That moved their mean energies from F₂ by under 1%, and their changes of the work function by at most 0.07 eV (3%).", "lowest_structure_in_r²SCAN+rVV10": "The added atoms lie on the surface, and break none of its back bonds.", "reaction_energies_eV (negative is downhill)": [{"reaction": "1/2 F₂(g) → F(surface)", "mean_from_the_starting_surface": {"r²SCAN+rVV10": -4.28, "RPBE": -3.53, "rev-vdW-DF2": -3.95}, "methods_on_its_sign": "they agree", "mean_from_9_to_12_in_the_cell": {"r²SCAN+rVV10": -4.18, "RPBE": -3.21, "rev-vdW-DF2": -3.76}}, {"reaction": "F(g) → F(surface)", "mean_from_the_starting_surface": {"r²SCAN+rVV10": -5.14, "RPBE": -4.51, "rev-vdW-DF2": -5.13}, "methods_on_its_sign": "they agree"}, {"reaction": "HF(g) → F(surface) + 1/2 H₂(g)", "mean_from_the_starting_surface": {"r²SCAN+rVV10": -1.46, "RPBE": -0.83, "rev-vdW-DF2": -1.24}, "methods_on_its_sign": "they agree"}], "taking_off_an_atom": {"about": "The energy to take one atom of the surface into the gas, alone or with ligands from within 5 Å. PET-MAD-S ranked up to 12 unlike atoms that have enough within that reach, mostly with only their own and the nearest others, and DFT relaxed what the easiest of those left behind. That had no further search, so each value is an upper bound on its reaction's energy in this cell. A lone atom was taken from a modified site. Bonds and moves are net changes, since a like atom can drop into the hole. Only these products were tried.", "from_this_surface": [{"leaves_as": "Mo(g)", "its_unpaired_electrons_in_r²SCAN+rVV10": 6, "energy_eV": {"r²SCAN+rVV10": 6.65, "RPBE": 6.01, "rev-vdW-DF2": 7.32}, "methods_on_the_sign": "they agree", "bonds_cut": {"Mo–Mo": 6, "Mo–F": 2}, "net_bonds_gained_by_the_rest": {"Mo–F": 4}, "atoms_tried": 2, "largest_move_of_the_rest_Å": 0.68}, {"leaves_as": "MoF₄(g)", "its_unpaired_electrons_in_r²SCAN+rVV10": 2, "energy_eV": {"r²SCAN+rVV10": 6.5, "RPBE": 3.4, "rev-vdW-DF2": 5.82}, "methods_on_the_sign": "they agree", "bonds_cut": {"Mo–F": 9, "Mo–Mo": 6}, "net_bonds_gained_by_the_rest": {"Mo–F": 2}, "its_ligands": "It had 2 of its 4 ligands, but by the net change it left 1 of those behind, and took 3 from other atoms.", "atoms_tried": 3, "largest_move_of_the_rest_Å": 1.48}, {"leaves_as": "MoF₆(g)", "its_unpaired_electrons_in_r²SCAN+rVV10": 0, "energy_eV": {"r²SCAN+rVV10": 8.39, "RPBE": 4.47, "rev-vdW-DF2": 6.93}, "methods_on_the_sign": "they agree", "bonds_cut": {"Mo–Mo": 6, "Mo–F": 12}, "net_bonds_gained_by_the_rest": {"Mo–F": 1}, "its_ligands": "It had 2 of its 6 ligands, and took 4 from other atoms.", "atoms_tried": 2, "largest_move_of_the_rest_Å": 1.61, "with_the_rest_in_its_lowest_known_form": {"about": "Another calculation reached a lower structure of the remaining atoms, by taking Mo off the surface with added F (6 in the cell). Getting there from this one may take several hops, which weren't calculated.", "energy_eV": {"r²SCAN+rVV10": 7.19, "RPBE": 3.17, "rev-vdW-DF2": 5.7}}}], "from_the_starting_surface": [{"leaves_as": "Mo(g)", "its_unpaired_electrons_in_r²SCAN+rVV10": 6, "energy_eV": {"r²SCAN+rVV10": 7.62, "RPBE": 7.07, "rev-vdW-DF2": 8.24}, "methods_on_the_sign": "they agree", "bonds_cut": {"Mo–Mo": 6}, "atoms_tried": 1, "largest_move_of_the_rest_Å": 0.08}]}, "the_modified_layer": {"about": "All in r²SCAN+rVV10, as means over each group. For the surface's own atoms, two numbers are the values before and after the modification. Bonds are judged by distance. A back bond joins two of the starting surface's atoms, other than H and terminal groups, and counts as broken once it's 25% longer or another atom has gone into it. ICOHP (more negative for a stronger covalent bond, and not a bond energy) and the bond order ICOBI come from our DFT code's own, still provisional projection, and compare only between bonds of the same elements. Bader's charges are left out where their basins are in doubt. Löwdin's depend on the projection, and show only trends.", "added_atoms": [{"atoms": "6 F, bonded to 3 Mo", "height_over_those_Å": 1.34, "Bader_charge_e": -0.69, "Löwdin_charge_e": -0.46, "F–Mo": {"length_Å": 2.2, "range_Å": [2.07, 2.38], "ICOHP_eV": -2.06, "ICOBI": 0.22}}, {"atoms": "6 F, bonded to 2 Mo", "height_over_those_Å": 1.56, "Bader_charge_e": -0.67, "Löwdin_charge_e": -0.46, "F–Mo": {"length_Å": 2.082, "range_Å": [2.05, 2.11], "ICOHP_eV": -2.79, "ICOBI": 0.31}}], "lowest_and_highest_added_atom_over_the_starting_top_Å": [1.39, 1.75], "mean_distance_to_the_nearest_like_added_atom_Å": {"F": 2.51}, "the_surface's_atoms": [{"atoms": "6 Mo, bonded to 2 F of the added atoms", "rise_Å": -0.02, "Bader_charge_e": [-0.07, 0.53], "change_of_Löwdin_charge_e": 0.45, "back_bonds_an_atom": {"before": 6.0, "kept": 6.0}, "kept_back_bonds": {"to": "Mo", "length_Å": [2.695, 2.694], "ICOHP_eV": [-2.27, -2.13], "ICOBI": [0.627, 0.573]}}, {"atoms": "6 Mo, bonded to 3 F of the added atoms", "rise_Å": 0.19, "Bader_charge_e": [-0.07, 0.68], "change_of_Löwdin_charge_e": 0.53, "back_bonds_an_atom": {"before": 6.0, "kept": 6.0}, "kept_back_bonds": {"to": "Mo", "length_Å": [2.695, 2.751], "ICOHP_eV": [-2.27, -1.94], "ICOBI": [0.627, 0.525]}}], "broken_back_bonds_in_the_cell": 0}, "levels_eV": {"work_function_before_and_after": {"r²SCAN+rVV10": [4.66, 6.0], "RPBE": [4.38, 5.65], "rev-vdW-DF2": [4.78, 6.04]}, "its_change": {"r²SCAN+rVV10": 1.33, "RPBE": 1.26, "rev-vdW-DF2": 1.26}}, "other_structures": {"others_that_r²SCAN+rVV10_relaxed_to_within_0.01_to_0.2_eV_a_cell": 1, "some_with_other_sites_or_bonds (which needn't be the next lowest)": [{"r²SCAN+rVV10_energy_above_this_one_eV_a_cell": 1.4, "added_atoms": "7 F bonded to 3 Mo; 5 F bonded to 2 Mo. Broken bonds of the surface's own: 0."}]}, "structure": {"about": "Relaxed in r²SCAN+rVV10, in Cartesian Å, and without its 36 deepest atoms.", "cell": [[10.428, 0.0, 0.0], [-3.792, 8.044, 0.0], [0.0, 0.0, 28.0]], "added": ["F -2.96 7.55 12.56", "F 6.52 2.19 12.56", "F 1.78 4.87 12.56", "F 2.26 7.55 12.56", "F 1.31 2.19 12.56", "F 7.00 4.87 12.56", "F -0.96 6.06 12.19", "F 8.52 0.70 12.19", "F 3.78 3.38 12.19", "F -1.44 3.38 12.19", "F 4.25 6.06 12.19", "F 3.30 0.70 12.19"], "others": ["Mo 1.25 0.77 10.99", "Mo 6.93 3.45 10.99", "Mo 7.41 6.13 10.99", "Mo 1.72 3.45 10.99", "Mo 2.19 6.13 10.99", "Mo 6.46 0.77 10.99", "Mo 5.25 7.32 10.78", "Mo -0.91 1.96 10.78", "Mo -0.44 4.64 10.78", "Mo 0.04 7.32 10.78", "Mo 4.30 1.96 10.78", "Mo 4.78 4.64 10.78", "Mo 8.05 1.38 8.74", "Mo 3.78 6.74 8.74", "Mo -1.91 4.06 8.74", "Mo -1.43 6.74 8.74", "Mo 2.83 1.38 8.74", "Mo 3.31 4.06 8.74", "Mo 5.71 2.68 8.63", "Mo 6.18 5.36 8.63", "Mo 0.02 0.00 8.63", "Mo 0.50 2.68 8.63", "Mo 0.97 5.36 8.63", "Mo 5.24 0.00 8.63"]}, "run_times": ["r²SCAN+rVV10 relaxation of the starting surface in our DFT code, with other functionals' single points (60 atoms): 2,404 s on 16 vCPUs (AMD EPYC).", "r²SCAN+rVV10 relaxations of a gas in our DFT code, with other functionals' single points, 7 runs (1 to 7 atoms): 29 to 1,851 s each on 8 vCPUs (AMD EPYC).", "relaxations with the treatment undone, on the learned potential PET-MAD-S (1.6): 23 s on 32 vCPUs (Intel Xeon).", "r²SCAN+rVV10 relaxations of the surfaces that products leave behind, in our DFT code, with other functionals' single points, 2 runs (59 to 71 atoms): 1,392 to 3,674 s each on 32 vCPUs (AMD EPYC).", "basin hopping on the learned potentials PET-MAD-XS and PET-MAD-S (1.6), 3 runs (72 atoms): 1,081 to 1,989 s each on 16 vCPUs (AMD EPYC, Intel Xeon).", "r²SCAN+rVV10 relaxations of a coverage's candidates in our DFT code, with other functionals' single points (72 atoms): 3,908 s on 32 vCPUs (Intel Xeon).", "relaxations with a learned potential, and not DFT, 4 runs (72 atoms): 1 to 3 s each on one shared H100."]}